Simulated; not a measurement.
{"series": "On chlorides, heavier halides and chlorinated surfaces, a metal atom takes as many Br as its valence", "what_changes": "the surface", "about": "These values are gathered from the members' own records, and the series may have further members that aren't given here. A pair of members is compared in the methods that have both. The methods disagree on it if two put it in opposite orders, each by more than any stated margin, and it's otherwise too close to tell if one is within that margin. Signs are counted likewise. A percentage is null where the mean size is within the margin. Agreement between methods doesn't show that they're right.", "quantities": [{"quantity": "the energy to take up the last ligand from its acid, in eV"}, {"quantity": "the energy for the atom to leave with its ligands, in eV"}, {"quantity": "the energy of the whole removal from this site, in eV"}, {"quantity": "the energy of the whole removal from the bulk crystal, in eV", "methods_and_checks": ["A model of a step in thermal atomic layer etching. Materials and reagents are varied systematically, so this pair needn't be a known or workable etch. Each value is the energy of its equation's right side less the left, so a large positive one is a very unfavourable step. What isn't in square brackets is a gas. Each gas is the one written molecule, though some would condense or form dimers, as those of Al and Ga do strongly. Plane-wave PAW DFT, with no zero-point terms. Learned potentials proposed the structures, r²SCAN+rVV10 converged them, and any other method is a single point on those. RPBE has no dispersion term, so can put a state that dispersion binds, as it does a large adsorbed molecule, far too high. This sort missed our check against the temperatures at which chlorosilanes and TiCl₄ begin to etch fluoride powders, which tests only an order. Over 17 cases, the energy of an atom's whole removal from one flat face in r²SCAN+rVV10 put 28 of 38 like pairs (74%) in the measured order, where the mark was 75% and chance gives 50%. Those cases rest on seven slabs, and no other ligand or sort of surface was tested. With two or more ligands on the atom, one search alone can miss a far lower form. "], "members": [{"member": "AgCl(100)", "note": "[Ag's share of the crystal] + HBr → AgBr + HCl. It doesn't depend on the face. Its own record lists a doubt.", "r²SCAN+rVV10": 2.2, "HSE06-D3(BJ)": 2.09, "rev-vdW-DF2": 1.75, "RPBE": 0.73, "ωB97M-V": 2.04}, {"member": "CoCl₂(10-14)", "note": "[Co's share of the crystal] + 2 HBr → CoBr₂ + 2 HCl. It doesn't depend on the face.", "r²SCAN+rVV10": 2.03, "HSE06-D3(BJ)": 2.06, "rev-vdW-DF2": 1.62, "RPBE": 0.48, "ωB97M-V": 2.12}, {"member": "CoCl₂(10-14) with one added CoCl₂ unit", "note": "[Co's share of the crystal] + 2 HBr → CoBr₂ + 2 HCl. It doesn't depend on the face.", "r²SCAN+rVV10": 2.03, "HSE06-D3(BJ)": 2.06, "rev-vdW-DF2": 1.62, "RPBE": 0.48, "ωB97M-V": 2.12}, {"member": "CuCl(110)", "note": "[Cu's share of the crystal] + HBr → CuBr + HCl. It doesn't depend on the face. Its own record lists a doubt.", "r²SCAN+rVV10": 2.44, "HSE06-D3(BJ)": 2.32, "rev-vdW-DF2": 2.0, "RPBE": 1.13, "ωB97M-V": 2.1}, {"member": "CuCl₂(001)", "note": "[Cu's share of the crystal] + 2 HBr → CuBr₂ + 2 HCl. It doesn't depend on the face. rev-vdW-DF2 is less sure here.", "r²SCAN+rVV10": 1.58, "HSE06-D3(BJ)": 1.66, "rev-vdW-DF2": 1.11, "RPBE": 0.07}, {"member": "LaCl₃(10-10)", "note": "[La's share of the crystal] + 3 HBr → LaBr₃ + 3 HCl. It doesn't depend on the face.", "r²SCAN+rVV10": 3.31, "HSE06-D3(BJ)": 3.43, "rev-vdW-DF2": 3.07, "RPBE": 1.37, "ωB97M-V": 3.63}, {"member": "MgCl₂(10-14)", "note": "[Mg's share of the crystal] + 2 HBr → MgBr₂ + 2 HCl. It doesn't depend on the face.", "r²SCAN+rVV10": 2.52, "HSE06-D3(BJ)": 2.56, "rev-vdW-DF2": 2.26, "RPBE": 1.35, "ωB97M-V": 2.52}, {"member": "MnCl₂(10-14)", "note": "[Mn's share of the crystal] + 2 HBr → MnBr₂ + 2 HCl. It doesn't depend on the face.", "r²SCAN+rVV10": 2.08, "HSE06-D3(BJ)": 2.15, "rev-vdW-DF2": 1.72, "RPBE": 0.66, "ωB97M-V": 2.23}, {"member": "NiCl₂(10-14)", "note": "[Ni's share of the crystal] + 2 HBr → NiBr₂ + 2 HCl. It doesn't depend on the face.", "r²SCAN+rVV10": 2.3, "HSE06-D3(BJ)": 2.24, "rev-vdW-DF2": 1.71, "RPBE": 0.55, "ωB97M-V": 2.34}, {"member": "NiCl₂(10-14) with one added NiCl₂ unit", "note": "[Ni's share of the crystal] + 2 HBr → NiBr₂ + 2 HCl. It doesn't depend on the face.", "r²SCAN+rVV10": 2.3, "HSE06-D3(BJ)": 2.24, "rev-vdW-DF2": 1.71, "RPBE": 0.55, "ωB97M-V": 2.34}, {"member": "α-PdCl₂(110)", "note": "[Pd's share of the crystal] + 2 HBr → PdBr₂ + 2 HCl. In r²SCAN+rVV10 another spin of PdBr₂ lies within 0.3 eV, which the other methods didn't calculate and may prefer. The Pd ion's spin changes, on which methods differ much. It doesn't depend on the face.", "r²SCAN+rVV10": 2.37, "HSE06-D3(BJ)": 2.49, "rev-vdW-DF2": 2.1, "RPBE": 0.86}], "agreement": {"margin": 0.03, "all methods but RPBE": {"on_each_member's_sign": {"agree": 11, "disagree": 0}, "on_each_pair's_order": {"agree": 40, "disagree": 9, "too_close_to_tell": 6}}, "all methods": {"on_each_member's_sign": {"agree": 11, "disagree": 0}, "on_each_pair's_order": {"agree": 39, "disagree": 11, "too_close_to_tell": 5}}, "HSE06-D3(BJ) against r²SCAN+rVV10": {"on_each_member's_sign": {"agree": 11, "disagree": 0}, "on_each_pair's_order": {"agree": 49, "disagree": 2, "too_close_to_tell": 4}, "mean_difference": 0.0127, "mean_absolute_difference_as_percent_of_the_mean_size": 3.3, "mean_absolute_difference_in_changes_between_members_as_percent_of_their_mean_size": 22.4}, "rev-vdW-DF2 against r²SCAN+rVV10": {"on_each_member's_sign": {"agree": 11, "disagree": 0}, "on_each_pair's_order": {"agree": 47, "disagree": 3, "too_close_to_tell": 5}, "mean_difference": -0.408, "mean_absolute_difference_as_percent_of_the_mean_size": 17.8, "mean_absolute_difference_in_changes_between_members_as_percent_of_their_mean_size": 31.0}, "ωB97M-V against r²SCAN+rVV10": {"on_each_member's_sign": {"agree": 9, "disagree": 0}, "on_each_pair's_order": {"agree": 26, "disagree": 6, "too_close_to_tell": 4}, "mean_difference": 0.0256, "mean_absolute_difference_as_percent_of_the_mean_size": 5.8, "mean_absolute_difference_in_changes_between_members_as_percent_of_their_mean_size": 51.3}, "RPBE against r²SCAN+rVV10": {"on_each_member's_sign": {"agree": 11, "disagree": 0}, "on_each_pair's_order": {"agree": 48, "disagree": 4, "too_close_to_tell": 3}, "mean_difference": -1.54, "mean_absolute_difference_as_percent_of_the_mean_size": 67.3, "mean_absolute_difference_in_changes_between_members_as_percent_of_their_mean_size": 54.3}}}]}